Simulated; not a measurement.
{"film": "amorphous Si₂N₂O", "guest": "Ni", "method": "Plane-wave PAW DFT in our DFT code, at Γ, in fixed periodic cells with one added atom of the guest. Many starts were proposed by a learned potential, and r²SCAN found every structure here, with a cutoff of 330 eV, coarse grids and a held total spin. Energies are single points at those structures, with a free spin and the program's search for lower electronic states, in r²SCAN, r²SCAN+rVV10 and PBEsol at 570 eV, and in HSE06 and DD-PBE0 at 510 eV. (The cutoffs are smooth, and the program's warnings quote their upper ends, 10% higher.) Another method may prefer another site, spin or path than r²SCAN's. DD-PBE0 is PBE0 with 1/ε∞ of exact exchange, here 0.3. A full shell with a wide gap was tested for a magnetic state only in r²SCAN. There is no spin–orbit coupling, and no thermal or zero-point term. A cell's highest filled and lowest empty Kohn–Sham levels are given where they lie at the guest, shifted for its images, which can put them outside the gap.", "cells": "The film is modelled by 6 periodic cells, with no surface, which were chosen from 32 for a low energy, a wide gap and few dangling bonds. First the learned potential PET-MAD-S 1.6 quenched 1 from the melt at a median rate of about 60 K/ps, with springs to keep hot anions from pairing; learned NEP potentials quenched 5 from the melt at a median rate of about 4 K/ps and a chosen density, with springs against gas molecules, and the learned PET-MAD-S 1.6 annealed those. r²SCAN, in an earlier build of our DFT code, then aged each by keeping whichever of over 100 local disturbances lowered it, and r²SCAN+rVV10 relaxed it to zero stress. This record uses 3 of them.", "check_against_measurements": "We found no measured energy of solution or charge level to check these against. Ten ions' bonds in silica, two silicate glasses and As₂Se₃ were a mean of 3.7% from those in X-ray absorption, and mostly too long, which missed our mark of 3%. The measured ions have compensating charges nearby, which these lack, and six are in a glass of another composition.", "known_errors": "Cells scatter by a median 0.14 eV, and in 10 trials another seed's first search moved the stablest energy by a mean of 0.15 eV (each about 6% of a typical one), and at worst by 0.65 eV. In cells four times as large, 9 energies at charge +1 moved by a mean of 0.02 eV (about 1%), 16 at +2 by 0.10 eV (2%), and 10 at higher charges by 0.25 eV (5%), and at worst by 0.53 eV. About a tenth of charged sites have a potential that is centred away from the guest, and can be further off. VASP's r²SCAN, at the same structures, differed from 21 energies of solution by a mean of 0.04 eV (1.5%). A search twice as hard found a site over 0.1 eV lower for 16 of 81 charges, and ended that much higher for 3. Real films have rarer and deeper sites, and other defects, than a few small cells do, and their density may differ.", "film_alone": {"atoms_in_a_cell": {"N": 44, "O": 22, "Si": 44}, "density_g_per_cm3": 2.84, "r²SCAN_permittivity_at_Γ_as_a_median_of_three_cells": {"static": 6.3, "optical": 3.3}, "gap_at_Γ_eV": {"r²SCAN": 3.74, "r²SCAN+rVV10": 3.68, "PBEsol": 3.19, "HSE06": 4.68, "DD-PBE0": 5.89}, "flaws_summed_over_these_cells": {"O with 3 bonds": 1, "Si with 5 bonds": 1, "N with 4 bonds": 1, "N with 2 bonds": 1}}, "definitions": "An energy of solution is that of moving one atom from its own crystal (ferromagnetic fcc Ni, relaxed in each semilocal method on a dense mesh), or from the vacuum, to the lowest site found in a cell. Any electrons go to or from the middle of that method's gap. A real contact sets another Fermi level, and each eV higher adds the charge × 1 eV, so a negative energy needn't mean that the metal dissolves. A charge is the whole cell's, and needn't be the guest's oxidation state. Its images are corrected by Kumagai and Oba's scheme. Charges from −1 to +3 were tried. A learned potential relaxed over 100 starts in a cell, in its voids and its bonds, and at each charge r²SCAN relaxed the lowest few and some others. In cell 3 r²SCAN also started from low sites found there for Ir, Ti and Al. In cell 1 r²SCAN also started from low sites found there for In. In cell 2 r²SCAN also started from low sites found there for Zn. The guest replaces no atom, so a slow reaction with the film could end lower. A charge has values only if r²SCAN leaves no loose electron, hole or spin in the film in at least half of the cells, though the film's own bonds may take up or give a pair of electrons. A level under 0 or over the gap lies in a band. Two of the film's atoms count as bonded up to 0.33 Å over their covalent radii's sum, unless both are Si, Ge, B or P and they share two or more N, O or C neighbours. A bond is listed as broken or made only if their distance also changes by over 0.5 Å, and a metal's contacts with metals, Si or Ge aren't listed.", "stablest_charge_at_mid-gap": {"r²SCAN": "0", "r²SCAN+rVV10": "0", "PBEsol": "0", "HSE06": "0", "DD-PBE0": "0"}, "its_mean_energy_of_solution_eV": {"from_its_crystal": {"r²SCAN": 1.09, "r²SCAN+rVV10": 1.03, "PBEsol": 0.98}, "from_the_free_atom": {"r²SCAN": -3.5, "r²SCAN+rVV10": -3.81, "PBEsol": -4.48, "HSE06": -2.47, "DD-PBE0": -2.23}}, "references'_moments_μB": {"the_free_atom": 2.0, "an_atom_of_its_crystal": {"r²SCAN": 0.7, "r²SCAN+rVV10": 0.7, "PBEsol": 0.6}}, "mean_charge_levels_over_the_valence_edge_eV": {"r²SCAN": {"+2/+1": 0.33, "+1/0": 0.86, "0/−1": 2.54}, "r²SCAN+rVV10": {"+2/+1": 0.33, "+1/0": 0.86, "0/−1": 2.52}, "PBEsol": {"+2/+1": -0.24, "+1/0": 0.25, "0/−1": 2.5}, "HSE06": {"+2/+1": 0.99, "+1/0": 2.04, "0/−1": 2.97}, "DD-PBE0": {"+2/+1": 1.74, "+1/0": 2.86, "0/−1": 3.54}}, "methods_agree_on": {"the_stablest_charge": true, "the_sign_from_its_crystal": true, "the_sign_from_the_free_atom": true}, "by_charge": {"−1": {"mean_from_its_crystal_eV": {"r²SCAN": 1.76, "r²SCAN+rVV10": 1.72, "PBEsol": 1.89}, "mean_from_the_free_atom_eV": {"r²SCAN": -2.83, "r²SCAN+rVV10": -3.13, "PBEsol": -3.57, "HSE06": -1.83, "DD-PBE0": -1.63}, "r²SCAN_lowest_sites": {"cell 1": {"from_its_crystal_eV": 2.25, "charge_correction_in_that_eV": 0.25, "film's_bonds_changed": {"broken": {"Si–N": 1}}, "neighbours_Å": "N 2.05, N 2.10, Si 2.13, Si 2.36", "guest's_Bader_charge_e": -0.01, "cell's_moment_μB": 1.0, "guest's_Hirshfeld_moment_μB": 0.72, "highest_filled_level": {"over_the_film's_valence_edge_eV": 2.23, "share_on_the_guest": 0.34}, "lowest_empty_level": {"over_the_film's_valence_edge_eV": 3.74, "share_on_the_guest": 0.62}, "atoms_within_3.6_Å_of_the_guest_xyz": "N 1.75 1.05 0.13; N -1.90 0.05 0.89; Si -1.17 1.35 -1.17; Si 1.47 -0.13 -1.84; N 0.04 2.55 -1.26; N 1.34 -1.84 1.79; O -0.14 0.33 2.90; Si -1.60 -0.35 2.51; O -1.68 0.48 -2.47; Si 1.40 2.71 -0.19; O 2.12 -1.66 -1.69; Si 2.98 0.59 1.19; Si 1.19 -0.60 3.04; Si -3.10 1.20 0.75; N -2.53 2.29 -0.52; N -1.31 -2.03 2.59; N 0.75 -0.37 -3.50"}, "cell 2": {"from_its_crystal_eV": 2.39, "charge_correction_in_that_eV": 0.1, "film's_bonds_changed": {"broken": {"Si–O": 1}}, "neighbours_Å": "O 2.03, N 2.09, N 2.12, O 2.26", "guest's_Bader_charge_e": 0.74, "cell's_moment_μB": 1.0, "guest's_Hirshfeld_moment_μB": 0.93, "highest_filled_level": {"over_the_film's_valence_edge_eV": 2.55, "share_on_the_guest": 0.89}, "atoms_within_3.6_Å_of_the_guest_xyz": "O 0.15 -1.71 -1.08; N -1.75 0.90 0.69; N 1.94 0.01 -0.86; O 1.37 0.89 1.55; O -0.85 1.54 -1.92; Si 2.52 1.02 0.38; Si -1.93 1.99 -0.77; Si 2.05 -1.80 -0.99; Si -1.60 1.51 2.34; Si -3.34 0.20 0.25; N 2.31 -2.55 0.56; N -0.41 0.89 3.41; Si 2.57 0.65 -2.38; Si 1.10 1.64 3.00"}, "cell 3": {"from_its_crystal_eV": 0.65, "charge_correction_in_that_eV": 0.33, "film's_bonds_changed": {"broken": {"Si–N": 4, "Si–O": 2}, "made": {"Si–N": 3, "Si–O": 2}}, "neighbours_Å": "N 1.84, N 2.03, Si 2.20, O 2.22, Si 2.29", "guest's_Bader_charge_e": 0.17, "cell's_moment_μB": 1.0, "guest's_Hirshfeld_moment_μB": 0.63, "highest_filled_level": {"over_the_film's_valence_edge_eV": 1.82, "share_on_the_guest": 0.35}, "lowest_empty_level": {"over_the_film's_valence_edge_eV": 3.12, "share_on_the_guest": 0.29}, "atoms_within_3.6_Å_of_the_guest_xyz": "N 1.75 0.53 -0.22; N -1.21 -1.59 0.34; Si -1.46 1.62 0.29; O 0.58 -1.04 -1.87; Si -0.23 0.48 2.23; Si 1.41 1.26 -1.76; Si -0.14 -2.33 1.38; N -1.85 0.90 1.84; N 0.40 -1.15 2.58; Si 1.02 -2.46 -1.30; Si -1.78 -2.12 -1.11; N 1.18 -2.83 0.36; Si 2.68 1.21 0.98; O -0.62 3.02 0.71; N 0.25 1.06 -3.04; O 1.05 2.80 -1.35; N -1.95 -1.16 -2.54; Si 0.84 3.40 0.12; Si -0.59 -0.39 -3.45"}}}, "0": {"mean_from_its_crystal_eV": {"r²SCAN": 1.09, "r²SCAN+rVV10": 1.03, "PBEsol": 0.98}, "mean_from_the_free_atom_eV": {"r²SCAN": -3.5, "r²SCAN+rVV10": -3.81, "PBEsol": -4.48, "HSE06": -2.47, "DD-PBE0": -2.23}, "r²SCAN_lowest_sites": {"cell 1": {"from_its_crystal_eV": 1.19, "film's_bonds_changed": "none", "neighbours_Å": "N 1.95, N 1.98, Si 2.13, Si 2.39", "guest's_Bader_charge_e": 0.01, "cell's_moment_μB": 0, "highest_filled_level": {"over_the_film's_valence_edge_eV": 0.86, "share_on_the_guest": 0.83}, "atoms_within_3.6_Å_of_the_guest_xyz": "N -1.36 -1.18 -0.75; N 1.58 1.19 -0.09; Si 0.84 0.71 -1.83; Si -2.34 0.34 -0.30; O -0.37 0.02 2.71; N -2.09 1.59 1.01; Si -0.56 -1.59 -2.34; N 2.16 -0.42 1.97; N -0.24 -0.06 -2.99; Si 2.97 0.49 0.71; N 0.42 2.39 -1.95; Si 1.11 2.88 -0.45; Si 1.13 0.56 2.91; Si -1.78 -2.74 -0.05; N 0.92 -2.39 -2.04; O 2.26 0.06 -2.42; O -0.49 -3.23 0.82; N -3.46 -0.46 0.81"}, "cell 2": {"from_its_crystal_eV": 1.55, "film's_bonds_changed": {"broken": {"Si–N": 1}}, "neighbours_Å": "N 1.93, Si 2.11, N 2.19, O 2.41", "guest's_Bader_charge_e": 0.02, "cell's_moment_μB": 0, "highest_filled_level": {"over_the_film's_valence_edge_eV": 1.67, "share_on_the_guest": 0.87}, "lowest_empty_level": {"over_the_film's_valence_edge_eV": 3.36, "share_on_the_guest": 0.41}, "atoms_within_3.6_Å_of_the_guest_xyz": "N 1.08 -1.22 1.02; Si 1.90 0.50 -0.76; N -1.19 1.01 -1.54; O -0.96 -1.81 -1.28; Si -1.71 -0.62 -2.09; O -1.50 1.21 1.99; Si 0.01 -2.01 2.04; N 1.48 0.79 -2.46; N 2.39 1.96 0.11; Si 0.08 1.82 -2.54; O -1.33 -1.24 2.62; N 3.14 -0.70 -0.55; Si 2.59 -1.93 0.54; O 0.33 3.13 1.11; Si -1.63 -2.98 -0.39; Si -2.98 1.33 -1.27; N -0.83 -3.22 1.10; Si 1.28 3.29 -0.19; Si -0.92 2.74 2.04; N -3.25 -0.35 -1.47"}, "cell 3": {"from_its_crystal_eV": 0.53, "film's_bonds_changed": {"broken": {"Si–N": 4, "Si–O": 2}, "made": {"Si–N": 3, "Si–O": 1}}, "neighbours_Å": "N 1.78, N 1.95, O 2.17, Si 2.21, Si 2.35", "guest's_Bader_charge_e": 0.09, "cell's_moment_μB": 0, "highest_filled_level": {"over_the_film's_valence_edge_eV": -0.17, "share_on_the_guest": 0.37}, "lowest_empty_level": {"over_the_film's_valence_edge_eV": 1.84, "share_on_the_guest": 0.39}, "atoms_within_3.6_Å_of_the_guest_xyz": "N 1.62 0.69 -0.25; N -1.24 -1.47 0.29; O 0.58 -1.00 -1.84; Si -1.42 1.65 0.35; Si -0.25 0.50 2.28; Si -0.19 -2.29 1.34; Si 1.38 1.34 -1.84; N -1.86 0.92 1.84; N 0.37 -1.11 2.54; Si 1.01 -2.43 -1.34; Si -1.80 -2.07 -1.16; N 1.15 -2.78 0.33; Si 2.64 1.29 0.97; O -0.58 3.02 0.66; N 0.19 1.10 -3.07; O 1.02 2.89 -1.43; N -1.97 -1.10 -2.59; O -2.66 2.23 -0.54; Si 0.86 3.47 0.06"}}}, "+1": {"mean_from_its_crystal_eV": {"r²SCAN": 2.1, "r²SCAN+rVV10": 2.01, "PBEsol": 2.32}, "mean_from_the_free_atom_eV": {"r²SCAN": -2.49, "r²SCAN+rVV10": -2.83, "PBEsol": -3.14, "HSE06": -2.17, "DD-PBE0": -2.14}, "r²SCAN_lowest_sites": {"cell 1": {"from_its_crystal_eV": 2.24, "charge_correction_in_that_eV": 0.27, "film's_bonds_changed": "none", "neighbours_Å": "N 2.02, N 2.08, N 2.30, Si 2.37", "guest's_Bader_charge_e": 0.62, "cell's_moment_μB": 1.0, "guest's_Hirshfeld_moment_μB": 0.96, "highest_filled_level": {"over_the_film's_valence_edge_eV": -0.37, "share_on_the_guest": 0.78}, "lowest_empty_level": {"over_the_film's_valence_edge_eV": 1.21, "share_on_the_guest": 0.81}, "atoms_within_3.6_Å_of_the_guest_xyz": "N 1.70 1.03 -0.36; N -1.34 -1.26 -0.96; N -1.82 1.25 0.65; Si 0.99 0.61 -2.06; O -0.25 -0.18 2.49; Si -2.47 0.11 -0.63; N 2.24 -0.60 1.72; Si 1.25 0.39 2.69; Si 1.23 2.76 -0.69; Si -0.50 -1.72 -2.54; Si 3.09 0.31 0.49; N -0.16 -0.17 -3.14; N 0.51 2.26 -2.16; Si -1.72 -2.87 -0.27; Si -1.42 3.00 0.71; O -0.42 -3.34 0.56; N 0.27 3.37 0.68; N 0.98 -2.49 -2.19; O 1.38 1.99 2.53; O 2.37 -0.10 -2.65"}, "cell 2": {"from_its_crystal_eV": 1.9, "charge_correction_in_that_eV": 0.28, "film's_bonds_changed": "none", "neighbours_Å": "O 1.92, N 1.99, N 2.22", "guest's_Bader_charge_e": 0.74, "cell's_moment_μB": 1.0, "guest's_Hirshfeld_moment_μB": 0.94, "highest_filled_level": {"over_the_film's_valence_edge_eV": 1.49, "share_on_the_guest": 0.9}, "lowest_empty_level": {"over_the_film's_valence_edge_eV": 2.91, "share_on_the_guest": 0.78}, "atoms_within_3.6_Å_of_the_guest_xyz": "O 0.45 -1.62 -0.93; N -1.46 1.12 0.76; N 2.09 0.24 -0.72; O -0.58 1.78 -1.87; O 1.74 0.95 1.80; Si -1.65 2.20 -0.71; Si 2.30 -1.62 -0.87; Si 2.80 1.13 0.60; Si -3.04 0.38 0.31; Si -1.29 1.73 2.42; Si 2.51 0.86 -2.23; Si 0.38 -2.76 -2.11; N -3.29 -1.24 -0.08; N 2.61 -2.36 0.67"}, "cell 3": {"from_its_crystal_eV": 2.17, "charge_correction_in_that_eV": 0.29, "film's_bonds_changed": "none", "neighbours_Å": "N 1.89, N 1.97, Si 2.38, N 2.40", "guest's_Bader_charge_e": 0.58, "cell's_moment_μB": 1.0, "guest's_Hirshfeld_moment_μB": 0.9, "highest_filled_level": {"over_the_film's_valence_edge_eV": -0.08, "share_on_the_guest": 0.72}, "lowest_empty_level": {"over_the_film's_valence_edge_eV": 1.55, "share_on_the_guest": 0.75}, "atoms_within_3.6_Å_of_the_guest_xyz": "N -1.77 -0.63 -0.18; N 0.34 0.85 1.75; Si -0.40 1.90 -1.39; N 1.28 1.93 -0.66; Si 1.20 2.18 1.08; O -1.41 2.35 -0.19; N -1.16 0.72 -2.42; Si -1.96 -0.73 -1.84; Si 0.96 -0.35 2.86; O -0.66 -2.39 1.82; Si -2.95 -0.26 0.94; Si 0.79 -2.89 1.32; Si -1.12 1.14 2.85; N 0.85 -3.14 -0.41; N 1.76 -1.79 2.27; N -2.60 1.11 1.99; N -1.34 -2.29 -2.37; Si 0.22 -2.99 -1.96"}}}, "+2": {"mean_from_its_crystal_eV": {"r²SCAN": 3.64, "r²SCAN+rVV10": 3.52, "PBEsol": 4.15}, "mean_from_the_free_atom_eV": {"r²SCAN": -0.95, "r²SCAN+rVV10": -1.33, "PBEsol": -1.3, "HSE06": -0.82, "DD-PBE0": -0.94}, "r²SCAN_lowest_sites": {"cell 1": {"from_its_crystal_eV": 3.9, "charge_correction_in_that_eV": 1.14, "film's_bonds_changed": "none", "neighbours_Å": "O 2.00, N 2.00, O 2.01, N 2.16", "guest's_Bader_charge_e": 1.21, "cell's_moment_μB": 2.0, "guest's_Hirshfeld_moment_μB": 1.6, "lowest_empty_level": {"over_the_film's_valence_edge_eV": 0.15, "share_on_the_guest": 0.83}, "atoms_within_3.6_Å_of_the_guest_xyz": "O 0.26 -1.56 1.21; N -1.95 0.43 0.20; O -0.03 1.98 0.37; N -0.94 -1.57 -1.15; Si -1.01 -2.43 0.48; Si -2.27 -0.39 -1.37; Si -1.80 2.15 0.22; O 1.72 -1.21 -2.08; N -1.52 0.51 -2.58; Si 0.30 -1.87 -2.58; Si 0.63 2.89 1.63; Si -3.25 -0.56 0.85; N -2.48 -2.04 1.39; Si 1.03 -2.16 2.61"}, "cell 2": {"from_its_crystal_eV": 3.04, "charge_correction_in_that_eV": 1.1, "film's_bonds_changed": "none", "neighbours_Å": "O 1.92, N 2.04, N 2.07, O 2.12", "guest's_Bader_charge_e": 1.27, "cell's_moment_μB": 2.0, "guest's_Hirshfeld_moment_μB": 1.69, "lowest_empty_level": {"over_the_film's_valence_edge_eV": -0.11, "share_on_the_guest": 0.85}, "atoms_within_3.6_Å_of_the_guest_xyz": "O 0.27 -1.76 -0.71; N 1.98 0.05 -0.50; N -1.58 0.90 0.99; O -0.63 1.38 -1.48; O 1.51 0.78 1.95; Si -1.82 2.02 -0.44; Si 2.23 -1.83 -0.64; Si 2.68 0.96 0.84; Si 2.42 0.69 -2.02; Si -3.19 0.18 0.55; Si -1.43 1.52 2.67; Si -0.24 1.38 -3.16; Si 0.24 -2.94 -1.87; N -3.29 1.22 -0.80"}, "cell 3": {"from_its_crystal_eV": 3.98, "charge_correction_in_that_eV": 1.15, "film's_bonds_changed": "none", "neighbours_Å": "N 1.87, O 2.09, N 2.10, N 2.17, O 2.21, Si 2.51", "guest's_Bader_charge_e": 1.08, "cell's_moment_μB": 2.0, "guest's_Hirshfeld_moment_μB": 1.51, "highest_filled_level": {"over_the_film's_valence_edge_eV": -1.95, "share_on_the_guest": 0.28}, "lowest_empty_level": {"over_the_film's_valence_edge_eV": -0.2, "share_on_the_guest": 0.75}, "atoms_within_3.6_Å_of_the_guest_xyz": "N -0.52 1.80 0.01; O 0.65 0.10 1.99; N 0.05 0.24 -2.09; N 2.07 -0.63 -0.16; O -1.18 -1.39 1.25; Si 1.66 -0.50 -1.81; Si -0.59 1.91 -1.66; Si -0.86 -0.31 2.50; Si 2.18 -0.37 1.61; O -1.78 1.00 2.24; Si -1.64 2.28 1.18; N 0.56 -3.15 -0.13; Si 2.12 -2.45 0.13; O 1.56 -2.11 -2.17; Si -0.57 -0.95 -3.26; N -1.02 -2.36 -2.34"}}}}, "charges_with_no_value": {"+3": "In r²SCAN a hole lies in the film, or in a new bond between its anions, in most or all of the cells."}, "doubts": ["Some of these results are doubtful; see the notes after them."], "notes_on_the_results": {"doubts": ["At charge −1 in cell 2, the guest binds to or undoes a flaw of the cell's own (O with 3 bonds), which may hold some of the charge, and may be rarer in a real film.", "At charge −1 in cell 3, the guest binds to or undoes a flaw of the cell's own (N with 2 bonds), which may hold some of the charge, and may be rarer in a real film.", "At charge −1, the cells' sites rank quite differently in HSE06 and DD-PBE0 than in r²SCAN, so the mean there is probably too high, and its levels unsure.", "At charge 0 in cell 3, the guest binds to or undoes a flaw of the cell's own (N with 2 bonds), which may hold some of the charge, and may be rarer in a real film.", "At charge +1 in cell 3, the guest binds to or undoes a flaw of the cell's own (N with 2 bonds), which may hold some of the charge, and may be rarer in a real film.", "At charge +2 in cell 3, the guest binds to or undoes a flaw of the cell's own (N with 2 bonds), which may hold some of the charge, and may be rarer in a real film."]}, "run_times": ["the guest's starting places, by geometry alone, 3 runs: 15 to 19 s each on 4 vCPUs (Intel Xeon).", "relaxations with a learned potential, and not DFT, 30 runs (111 atoms): 6 to 29 s each on one shared H100.", "relaxations at each charge, in r²SCAN at the searches' cutoff, in our DFT code, 3 runs (111 atoms): 176 to 195 s each on one H100.", "relaxations at each charge, in r²SCAN at the searches' cutoff, in our DFT code, 12 runs (111 atoms): 140 to 994 s each on 4 vCPUs (AMD EPYC 9755).", "single points in r²SCAN, then r²SCAN+rVV10, then PBEsol, with the search for lower states, in our DFT code, 15 runs (110 to 111 atoms): 54 to 911 s each on 8 vCPUs (AMD EPYC, AMD EPYC 9755, Intel Xeon).", "single points in HSE06, then DD-PBE0, with the search for lower states, in our DFT code, 3 runs (110 atoms): 12 to 15 s each on one H200.", "relaxations of the film with the guest taken out, in r²SCAN at the searches' cutoff, in our DFT code, 7 runs (110 atoms): 98 to 493 s each on 4 vCPUs (AMD EPYC, AMD EPYC 9755, Intel Xeon).", "single points in HSE06, then DD-PBE0, with the search for lower states, in our DFT code, 12 runs (111 atoms): 25 to 63 s each on one H100.", "single points in r²SCAN, with the search for lower states, in our DFT code, 5 runs (110 atoms): 35 to 91 s each on 8 vCPUs (AMD EPYC, AMD EPYC 9755).", "the free atom in r²SCAN, in our DFT code (1 atoms): 366 s on 8 vCPUs (AMD EPYC).", "the free atom in r²SCAN+rVV10, in our DFT code (1 atoms): 402 s on 8 vCPUs (AMD EPYC).", "the free atom in PBEsol, in our DFT code (1 atoms): 344 s on 8 vCPUs (AMD EPYC).", "the free atom in HSE06, in our DFT code (1 atoms): 171 s on 8 vCPUs (AMD EPYC).", "the free atom in DD-PBE0, in our DFT code (1 atoms): 151 s on 8 vCPUs (AMD EPYC).", "the guest's own crystal, relaxed in r²SCAN, in our DFT code (1 atoms): 9 s on 8 vCPUs (AMD EPYC).", "the guest's own crystal, relaxed in r²SCAN+rVV10, in our DFT code (1 atoms): 8 s on 8 vCPUs (AMD EPYC).", "the guest's own crystal, relaxed in PBEsol, in our DFT code (1 atoms): 8 s on 8 vCPUs (AMD EPYC)."]}